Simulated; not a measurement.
{"material": "amorphous SiO₂/largely crystalline HfO₂ with an oxide layer of 50% Lu and 50% Nb", "family": "dipole layers between amorphous silica and largely crystalline hafnia", "design": {"dopant": "Nb", "codopant": "Lu", "share": 50}, "added_cations_1e14_per_cm2": {"Lu": 3.63, "Nb": 3.63}, "method": "Learned potentials made this structure. NEP89 quenched the two films, and PET-MAD relaxed them, and then, with every mass set to 25 u, melted the middle of the stack at 5000 K, held it at 3200 K for 4.5 ps, cooled it to 1400 K in 9 ps and then to 100 K, and relaxed it. r²SCAN at 500 eV (PAW, Γ point, dipole correction) then relaxed it for up to 12 steps, towards 0.12 eV/Å. Atoms tagged 0 stayed where the potentials put them, and those tagged 2 moved as one body. The undoped stacks' and crystalline oxides' values were calculated beforehand in the DFT code, with the same PAW files. A threshold shift is the vacuum step of a blank, which is the same stack with a layer of HfO₂, less this stack's.", "check_against_measurements": "This method missed its check: for six elements, differences between mean shifts were 0.32 V off, where 0.25 was allowed and predicting no change gives 0.44. That supports a large change's direction, and not its size. The other quantities are unchecked. No measured shift was compared for Lu. No measured shift was compared for Nb.", "limits": "There is no silicon channel, gate metal or fixed charge, and the layer was put at the interface by hand. The potentials have no explicit long-range electrostatics. PET-MAD's energies favour large dipoles more than r²SCAN's do, so it probably exaggerates differences between layers. The slab's free faces can set its gap. The melt's height is fixed by an assumed volume for each oxide, which the added thickness mostly repeats.", "note": "This is one small glass. Its step scatters from glass to glass by 0.6 to 1.2 V, depending on the layer, so only the mean of many is a prediction. A state's shares are as the DFT code divides it among the atoms, and another division would give other shares.", "zero_of_the_shifts": "The blank only adds HfO₂ to HfO₂, which should shift nothing, yet its vacuum step lies 0.26 ± 0.05 V from that of the stack with no layer, for an unknown cause. So the zero of these shifts is unsure by about that much, and those from the blank were mostly more negative than the measured ones.", "threshold_shift_of_all_cells_V": {"mean": 0.104, "standard_error": 0.074, "cells": 128, "mean_from_the_stack_with_no_layer": 0.369}, "r2SCAN": {"vacuum_step_hafnia_less_silica_eV": -2.015, "slab_gap_eV": 3.005, "highest_filled_state_shares": {"Si": 0.01, "O": 0.9, "Hf": 0.03, "Nb": 0.01, "Lu": 0.06}, "lowest_empty_state_shares": {"Si": 0.0, "O": 0.32, "Hf": 0.06, "Nb": 0.61, "Lu": 0.01}, "threshold_shift_V": 0.04, "largest_force_left_eV_per_angstrom": 0.103, "dopants": {"Lu": {"effective_coordination_number": 4.76, "oxygen_bond_angstrom": 2.174, "share_of_its_oxygens_on_Si": 0.31, "share_of_its_oxygens_on_Hf": 0.44}, "Nb": {"effective_coordination_number": 4.81, "oxygen_bond_angstrom": 1.949, "share_of_its_oxygens_on_Si": 0.14, "share_of_its_oxygens_on_Hf": 0.62}}, "Si_O_Si_bridges": 43, "oxygens_on_one_Si": 10, "O_O_bonds": 0}, "structure_from_the_learned_potentials": {"cell_angstrom": [10.5, 10.5, 30.0], "elements": "Si Si O O O Si O Si Si O O Si O O Si O O O O O O Si O O Si Si Si Si O O O Si O O O O Si O Si O O O O O Si O O O Si O O Si O Si O O Si O O O Si O Si O O O O O Si O Si O O O O Hf O Hf O Hf O O Hf O Hf Hf O O Hf O O O Hf O Hf O Hf O O O Hf O Hf O Hf Hf O Hf O O O O O O O O O O O O Hf O O O O Hf Hf O O Hf O O O Hf Hf Hf O Hf O O Hf O O O Nb O O O O O O O O O O Lu O Nb O O Nb Lu Nb O O O Lu Lu", "tags": "011011000100011110110110101111011001110111111100100100111010000011000100212111112222122221121212211111221112212111212121221212121222212221112211111111111111111111111111", "positions_angstrom": [[5.265, 9.789, 6.486], [7.515, 5.778, 9.539], [9.374, 4.711, 13.301], [4.364, 3.748, 6.891], [3.425, 5.669, 14.817], [0.233, 4.67, 14.139], [2.082, 4.79, 7.542], [4.171, 7.804, 8.5], [0.012, 1.104, 7.213], [4.364, 10.245, 12.346], [4.382, 6.175, 8.219], [0.307, 8.926, 6.222], [2.952, 1.602, 7.696], [0.432, 5.946, 15.118], [8.618, 9.332, 11.215], [0.143, 3.314, 15.066], [0.614, 9.561, 14.687], [5.263, 8.869, 7.864], [8.074, 2.674, 9.662], [8.727, 0.449, 11.038], [6.665, 4.502, 9.012], [3.012, 4.353, 13.955], [1.818, 2.932, 9.416], [0.81, 10.486, 6.325], [9.222, 1.689, 11.962], [8.231, 9.89, 6.459], [0.284, 10.067, 13.173], [5.771, 7.928, 11.12], [9.446, 3.99, 17.21], [1.718, 10.228, 12.381], [0.596, 0.721, 8.712], [7.979, 3.875, 13.565], [10.099, 2.793, 11.128], [3.448, 6.298, 5.851], [4.139, 8.991, 5.56], [7.01, 9.038, 11.308], [3.04, 0.433, 11.709], [5.804, 3.029, 11.192], [2.056, 1.378, 9.03], [1.575, 4.514, 13.245], [9.245, 8.401, 10.032], [5.328, 1.89, 13.572], [6.558, 6.734, 10.358], [2.126, 4.113, 17.294], [9.312, 3.742, 10.074], [3.306, 2.037, 11.958], [1.498, 8.148, 5.431], [10.365, 4.466, 9.018], [9.318, 2.997, 15.946], [6.758, 9.815, 5.8], [2.825, 8.132, 7.642], [6.468, 3.076, 9.715], [8.307, 6.558, 8.311], [2.994, 7.885, 6.034], [4.45, 8.116, 10.092], [2.795, 0.41, 10.093], [4.719, 2.768, 12.359], [8.932, 0.849, 6.85], [9.673, 9.072, 12.472], [9.318, 9.075, 5.533], [3.603, 5.219, 7.111], [0.397, 2.699, 7.103], [4.455, 2.186, 7.498], [5.073, 0.924, 6.661], [4.201, 4.261, 12.851], [8.564, 5.086, 10.591], [5.297, 2.321, 8.897], [10.45, 8.149, 7.64], [1.056, 3.74, 8.212], [5.274, 7.574, 12.59], [9.045, 8.014, 8.47], [8.076, 9.159, 7.892], [2.044, 5.768, 24.509], [5.374, 6.652, 16.192], [9.039, 5.768, 24.506], [0.528, 5.634, 17.151], [7.23, 7.616, 18.835], [1.982, 3.412, 19.247], [8.866, 1.948, 20.622], [5.512, 8.672, 19.306], [9.032, 2.958, 24.565], [2.038, 0.517, 24.515], [0.29, 1.809, 24.143], [0.294, 0.556, 22.56], [8.992, 3.476, 19.204], [9.046, 9.647, 23.046], [9.044, 0.519, 24.517], [0.29, 3.282, 22.757], [3.791, 7.058, 24.142], [7.336, 2.197, 18.63], [5.581, 7.232, 20.758], [5.541, 8.207, 24.569], [7.332, 6.112, 20.456], [5.537, 0.517, 24.502], [3.97, 5.7, 17.068], [7.299, 0.55, 22.559], [2.042, 4.395, 23.038], [0.302, 9.896, 18.923], [2.079, 4.67, 20.903], [5.617, 9.912, 20.934], [5.605, 3.473, 19.131], [3.849, 9.917, 18.998], [9.037, 4.393, 23.04], [7.277, 5.804, 22.56], [0.363, 6.174, 20.524], [3.782, 0.822, 20.434], [2.025, 9.907, 20.842], [5.534, 4.397, 23.042], [2.044, 2.96, 24.566], [0.234, 2.24, 18.986], [2.041, 8.21, 24.568], [0.497, 7.291, 18.684], [2.118, 7.239, 20.594], [5.64, 1.897, 20.542], [7.296, 8.528, 22.757], [9.193, 1.458, 16.398], [5.536, 5.765, 24.52], [1.887, 9.125, 17.061], [3.779, 0.548, 22.554], [9.021, 4.692, 20.908], [5.542, 9.639, 23.038], [5.534, 2.958, 24.566], [7.272, 4.742, 18.985], [3.792, 8.524, 22.749], [8.843, 9.482, 17.179], [3.786, 1.808, 24.136], [0.246, 0.744, 20.42], [3.788, 3.272, 22.741], [5.562, 4.654, 20.898], [7.29, 7.057, 24.144], [0.294, 8.528, 22.747], [0.296, 5.805, 22.555], [7.284, 3.278, 22.747], [2.11, 8.713, 19.027], [0.294, 7.061, 24.137], [2.043, 9.646, 23.04], [3.796, 5.801, 22.558], [3.846, 6.123, 20.517], [3.132, 3.042, 14.908], [6.775, 10.262, 18.729], [7.287, 1.811, 24.138], [9.046, 8.208, 24.569], [2.055, 1.885, 20.648], [3.788, 2.251, 18.787], [5.066, 0.032, 14.212], [3.979, 7.375, 18.736], [8.807, 10.023, 20.811], [2.088, 1.37, 16.876], [8.029, 2.533, 12.643], [2.222, 6.668, 16.88], [3.895, 4.816, 19.035], [4.958, 1.051, 16.121], [3.838, 9.304, 14.842], [9.114, 7.209, 20.367], [0.306, 4.778, 19.087], [0.383, 0.088, 16.746], [6.709, 10.061, 14.825], [7.326, 0.757, 20.34], [10.129, 1.058, 13.159], [4.96, 3.779, 17.071], [9.085, 8.05, 18.362], [7.265, 0.529, 16.731], [3.611, 2.318, 16.592], [7.977, 3.308, 15.11], [9.197, 6.731, 17.155], [6.769, 4.847, 13.403], [5.451, 6.214, 14.103], [2.165, 8.117, 15.291]]}, "structure_after_r2SCAN": {"cell_angstrom": [10.5, 10.5, 30.0], "elements": "Si Si O O O Si O Si Si O O Si O O Si O O O O O O Si O O Si Si Si Si O O O Si O O O O Si O Si O O O O O Si O O O Si O O Si O Si O O Si O O O Si O Si O O O O O Si O Si O O O O Hf O Hf O Hf O O Hf O Hf Hf O O Hf O O O Hf O Hf O Hf O O O Hf O Hf O Hf Hf O Hf O O O O O O O O O O O O Hf O O O O Hf Hf O O Hf O O O Hf Hf Hf O Hf O O Hf O O O Nb O O O O O O O O O O Lu O Nb O O Nb Lu Nb O O O Lu Lu", "tags": "011011000100011110110110101111011001110111111100100100111010000011000100212111112222122221121212211111221112212111212121221212121222212221112211111111111111111111111111", "positions_angstrom": [[5.265, 9.789, 6.486], [7.509, 5.783, 9.534], [9.336, 4.781, 13.234], [4.364, 3.748, 6.891], [3.374, 5.693, 14.807], [0.179, 4.724, 14.09], [2.082, 4.79, 7.542], [4.171, 7.804, 8.5], [0.012, 1.104, 7.213], [4.297, 10.247, 12.362], [4.382, 6.175, 8.219], [0.307, 8.926, 6.222], [2.952, 1.602, 7.696], [0.362, 5.997, 15.078], [8.589, 9.349, 11.197], [0.052, 3.38, 15.033], [0.542, 9.6, 14.657], [5.263, 8.869, 7.864], [8.066, 2.677, 9.665], [8.685, 0.47, 11.034], [6.665, 4.502, 9.012], [2.967, 4.38, 13.93], [1.818, 2.931, 9.418], [0.81, 10.486, 6.325], [9.176, 1.723, 11.942], [8.231, 9.89, 6.459], [0.222, 10.111, 13.144], [5.758, 7.933, 11.104], [9.324, 4.015, 17.178], [1.652, 10.288, 12.364], [0.596, 0.721, 8.712], [7.933, 3.963, 13.486], [10.09, 2.804, 11.122], [3.448, 6.298, 5.851], [4.139, 8.991, 5.56], [6.986, 9.047, 11.298], [2.997, 0.456, 11.703], [5.776, 3.041, 11.187], [2.056, 1.378, 9.03], [1.533, 4.565, 13.22], [9.234, 8.415, 10.031], [5.286, 1.904, 13.57], [6.55, 6.74, 10.35], [1.986, 4.131, 17.269], [9.305, 3.75, 10.062], [3.268, 2.055, 11.954], [1.498, 8.148, 5.431], [10.365, 4.466, 9.018], [9.21, 3.056, 15.888], [6.758, 9.815, 5.8], [2.825, 8.132, 7.642], [6.46, 3.08, 9.715], [8.307, 6.558, 8.311], [2.994, 7.885, 6.034], [4.436, 8.119, 10.09], [2.796, 0.408, 10.09], [4.687, 2.78, 12.347], [8.932, 0.849, 6.85], [9.635, 9.09, 12.46], [9.318, 9.075, 5.533], [3.603, 5.219, 7.111], [0.397, 2.699, 7.103], [4.455, 2.186, 7.498], [5.073, 0.924, 6.661], [4.168, 4.27, 12.848], [8.559, 5.093, 10.586], [5.297, 2.321, 8.897], [10.45, 8.149, 7.64], [1.056, 3.74, 8.212], [5.239, 7.599, 12.574], [9.045, 8.014, 8.47], [8.076, 9.159, 7.892], [1.88, 5.88, 24.475], [5.3, 6.697, 16.231], [8.876, 5.88, 24.472], [0.419, 5.663, 17.103], [7.058, 7.634, 18.791], [1.833, 3.477, 19.228], [8.701, 2.035, 20.59], [5.363, 8.722, 19.279], [8.869, 3.071, 24.531], [1.875, 0.63, 24.481], [0.127, 1.922, 24.109], [0.131, 0.668, 22.526], [8.852, 3.541, 19.167], [8.883, 9.759, 23.012], [8.881, 0.631, 24.483], [0.126, 3.394, 22.723], [3.628, 7.17, 24.108], [7.194, 2.226, 18.6], [5.427, 7.309, 20.739], [5.378, 8.32, 24.535], [7.173, 6.176, 20.413], [5.374, 0.63, 24.468], [3.87, 5.743, 17.049], [7.136, 0.663, 22.525], [1.879, 4.508, 23.004], [0.193, 9.993, 18.875], [1.918, 4.764, 20.873], [5.461, 9.992, 20.898], [5.455, 3.525, 19.11], [3.693, 9.965, 18.98], [8.873, 4.505, 23.006], [7.114, 5.916, 22.525], [0.206, 6.25, 20.476], [3.624, 0.883, 20.397], [1.87, 9.996, 20.815], [5.371, 4.51, 23.008], [1.88, 3.072, 24.532], [0.088, 2.312, 18.975], [1.878, 8.322, 24.534], [0.331, 7.347, 18.617], [1.956, 7.322, 20.538], [5.492, 1.97, 20.515], [7.132, 8.64, 22.723], [9.068, 1.512, 16.329], [5.373, 5.878, 24.486], [1.755, 9.145, 17.009], [3.616, 0.661, 22.52], [8.875, 4.78, 20.871], [5.379, 9.751, 23.004], [5.371, 3.07, 24.532], [7.118, 4.784, 18.959], [3.629, 8.636, 22.715], [8.714, 9.51, 17.127], [3.623, 1.921, 24.101], [0.1, 0.818, 20.38], [3.625, 3.384, 22.707], [5.406, 4.737, 20.865], [7.127, 7.169, 24.11], [0.131, 8.64, 22.713], [0.132, 5.917, 22.52], [7.121, 3.39, 22.713], [1.954, 8.78, 18.982], [0.131, 7.174, 24.103], [1.88, 9.758, 23.006], [3.632, 5.913, 22.524], [3.688, 6.198, 20.476], [3.047, 3.072, 14.888], [6.649, 10.291, 18.707], [7.124, 1.924, 24.104], [8.883, 8.32, 24.535], [1.913, 1.97, 20.634], [3.636, 2.289, 18.764], [4.977, 0.053, 14.213], [3.841, 7.422, 18.704], [8.666, 10.108, 20.79], [1.948, 1.404, 16.828], [7.99, 2.597, 12.602], [2.112, 6.691, 16.872], [3.739, 4.858, 19.019], [4.846, 1.09, 16.114], [3.752, 9.316, 14.848], [8.956, 7.275, 20.294], [0.162, 4.841, 19.052], [0.256, 0.107, 16.68], [6.615, 10.067, 14.823], [7.174, 0.832, 20.297], [10.048, 1.09, 13.168], [4.825, 3.81, 17.065], [8.913, 8.043, 18.274], [7.154, 0.562, 16.706], [3.48, 2.344, 16.58], [7.896, 3.427, 15.042], [9.036, 6.718, 17.081], [6.732, 4.946, 13.303], [5.422, 6.272, 14.116], [2.074, 8.12, 15.243]]}, "run_times": ["melt and quench of 2 cells with the learned potential PET-MAD, 64 runs (168 atoms): 2,389 to 7,216 s each on 4 vCPUs (AMD EPYC, Intel Xeon).", "r²SCAN relaxation, 128 runs (168 atoms): 129 to 948 s each on 16 vCPUs (AMD EPYC, Intel Xeon).", "HSE06 single point, 4 runs (168 atoms): 418 to 875 s each on 16 vCPUs (AMD EPYC, Intel Xeon)."]}